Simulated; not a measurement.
{"formula": "CaY4S7", "space_group": "Cm", "property": "lattice thermal conductivity", "of": {"temperature_K": 300}, "method": {"name": "the phonons' Boltzmann equation with three-phonon, four-phonon and isotope scattering, and wave-like tunnelling between branches, on forces from r²SCAN", "program": "The DFT code, phono3py 4.13 and FourPhonon 1.3, with our own scripts for the force constants", "known_error": "In our test of r²SCAN near 300 K on 7 crystals with such strongly damped phonons, it was typically a factor of 1.4 from the measured value, and mostly too low."}, "notes": ["The crystal is taken as perfectly ordered, and any mixing of its elements on one kind of site, as in a solid solution, would usually lower the conductivity, and greatly if their masses differ widely.", "The conductivity is a mean over directions, for the perfect lattice as it is at 0 K, whether or not that survives to this temperature.", "The force constants were fitted to the forces in 142 randomly displaced supercells, with Born charges found by perturbation theory with r²SCAN.", "The strongest bonds set the cubic forces' share, which says little of a loosely held atom.", "The carriers' medians are weighted by the heat that each mode carries, and that of the free path needn't be the product of the other two. These medians follow whichever modes still carry the heat, so more scattering can raise them.", "Branches are counted from the lowest at each wavevector.", "The phonons' mesh has 750 wavevectors, and a listed mode's share of the heat is that of all its equivalent wavevectors together. The modes nearest Γ also stand for the longer waves that the mesh misses, so their shares, and those of the lowest frequencies, depend on the mesh.", "Tunnelling between branches is in the conductivity, and is left out of the shares of the heat and of the medians.", "An element's sites are numbered in the order in which the structure lists them.", "Wavevectors q are in the reciprocal axes of the conventional cell.", "The remaining notes are on the crystal's structure and ground state.", "The gap in r²SCAN is typically 20 to 30% too narrow, by our tests."], "caution": "Some of these results are doubtful; see the notes after them.", "values": {"conductivity_W_per_m_K": 1.5, "conductivity_by_axis_W_per_m_K": {"a": 1.5, "b": 1.9, "c": 1.2}, "principal_conductivities_W_per_m_K": [1.2, 1.5, 1.9], "isotopically_pure_conductivity_W_per_m_K": 1.5, "conductivity_in_100_nm_grains_W_per_m_K": 1.3, "conductivity_by_axis_within_one_100_nm_grain_W_per_m_K": {"a": 1.1, "b": 1.8, "c": 1.0}, "frequency_below_which_heat_is_carried_in_100_nm_grains_cm-1": {"50%": 83, "90%": 201}, "percent_of_heat_by_the_lowest_three_branches_in_100_nm_grains": 40, "lattice_thermal_diffusivity_mm2_per_s": 0.92, "isochoric_heat_capacity_MJ_per_m3_K": 1.65, "heat_carriers": {"median_free_path_nm": 6.7, "median_speed_km_per_s": 2.5, "median_lifetime_ps": 2.5, "percent_of_heat_capacity_that_carries_half_the_heat": 1.4}, "frequency_below_which_heat_is_carried_cm-1": {"50%": 65, "90%": 183}, "percent_of_heat_by_frequency_cm-1": {"0 to 25": 13, "25 to 50": 27, "50 to 75": 15, "75 to 100": 14, "100 to 125": 10, "125 to 150": 6, "150 to 175": 3, "175 to 200": 3, "200 to 225": 2, "225 to 250": 2, "over 250": 4}, "percent_of_heat_by_branch": {"1": 14, "2": 17, "3": 19, "4": 6, "5": 6, "6": 5, "7 to 36": 33}, "modes_that_carry_the_most_heat": [{"branch": 3, "at": "q = (1/5, 0, 0)", "equivalent_wavevectors": 2, "frequency_cm-1": 29, "speed_km_per_s": 5.4, "lifetime_ps": 46, "percent_of_heat": 7.3}, {"branch": 3, "at": "q = (0, 0, 1/5)", "equivalent_wavevectors": 2, "frequency_cm-1": 33, "speed_km_per_s": 5.5, "lifetime_ps": 16, "percent_of_heat": 3.0}, {"branch": 3, "at": "q = (0, 1/15, 1/5)", "equivalent_wavevectors": 4, "frequency_cm-1": 45, "speed_km_per_s": 5.3, "lifetime_ps": 7.4, "percent_of_heat": 2.2}, {"branch": 2, "at": "q = (1/5, 0, 0)", "equivalent_wavevectors": 2, "frequency_cm-1": 19, "speed_km_per_s": 3.5, "lifetime_ps": 31, "percent_of_heat": 2.1}, {"branch": 1, "at": "q = (1/5, 0, 0)", "equivalent_wavevectors": 2, "frequency_cm-1": 17, "speed_km_per_s": 3.0, "lifetime_ps": 40, "percent_of_heat": 2.0}, {"branch": 1, "at": "q = (0, 0, 1/5)", "equivalent_wavevectors": 2, "frequency_cm-1": 15, "speed_km_per_s": 2.5, "lifetime_ps": 43, "percent_of_heat": 1.6}, {"branch": 2, "at": "q = (0, 0, 1/5)", "equivalent_wavevectors": 2, "frequency_cm-1": 18, "speed_km_per_s": 2.9, "lifetime_ps": 30, "percent_of_heat": 1.5}, {"branch": 1, "at": "q = (0, 1/15, 0)", "equivalent_wavevectors": 2, "frequency_cm-1": 14, "speed_km_per_s": 2.5, "lifetime_ps": 37, "percent_of_heat": 1.4}], "heat_capacity_weighted_anharmonic_linewidth_percent_of_frequency": 4.4, "cubic_forces_at_classical_thermal_displacements_percent_of_harmonic": 18, "four_phonon_percent_of_heat_carrying_phonons_scattering": 13, "tunnelling_percent_of_conductivity": 21}, "structure": {"cell": {"a": 12.869, "b": 3.837, "c": 11.657, "beta": 104.87}, "sites": [["Ca", "2a", 0, 0, 0], ["Y", "2a", 0.1199, 0, 0.4189], ["Y", "2a", 0.2278, 0, 0.8439], ["Y", "2a", 0.4252, 0, 0.6193], ["Y", "2a", 0.8138, 0, 0.2283], ["S", "2a", 0.0755, 0, 0.632], ["S", "2a", 0.1613, 0, 0.2073], ["S", "2a", 0.3682, 0, 0.0683], ["S", "2a", 0.4616, 0, 0.3711], ["S", "2a", 0.6067, 0, 0.9023], ["S", "2a", 0.7786, 0, 0.4724], ["S", "2a", 0.8505, 0, 0.7697]], "relaxed_in": "r²SCAN", "starting_structure": "a calculated one from the Alexandria database"}, "ground_state": {"method": "r²SCAN", "program": "dft", "energy_above_hull_meV_per_atom": 27, "magnetic_order": "none"}, "notes_on_the_results": {"notes": ["The direction of the lowest principal value lies 6° from the normal to a and b.", "The conductivity would be 24% higher without four-phonon scattering, and unchanged in the relaxation-time approximation.", "Our own correction for the longest sound waves, which phono3py's mesh samples poorly, gives 9% of the conductivity.", "The grains' walls are taken to scatter every phonon. The conductivity in grains includes 0.31 W/(m K) of tunnelling, which was calculated again with the walls' scattering added to the modes' widths. The values by axis within one grain include tunnelling.", "Tunnelling isn't calculated again for the mean values without four-phonon scattering and with one isotope of each element, but is held at 0.31 W/(m K).", "By the fitted force constants, the lowest optical mode at Γ is 39 cm⁻¹, with 55% of its kinetic energy on S (44% on S5) and 43% on Y (19% on Y3); and the lowest mode of the waves that double the cell, at the zone-boundary point q = (1, 0, 0), is 28 cm⁻¹, with 57% of its kinetic energy on Y (27% on Y3 and 21% on Y1) and 43% on S (30% on S5). Under 40 cm⁻¹ the fit can be off by tens of cm⁻¹, and can hide a weak instability. A mode can be low because its atoms are heavy, so these shares needn't show which atom is held most loosely.", "At 300 K its phonons are strongly damped. Heat then also shifts their frequencies, which is left out, and can change the value by a third or more.", "A separate calculation of its harmonic spectrum, by frozen waves, found no imaginary mode at its own wavevectors."]}, "run_times": {"this_property": ["Drawing of randomly displaced supercells: 1 s on 4 vCPUs (AMD EPYC).", "r²SCAN single point, 128 runs: from 7 s (60 atoms, 6 k-points) to 23 s (60 atoms, 16 k-points) on 16 vCPUs, summing to 25 min.", "r²SCAN single point, 18 runs (36 atoms, 2×2×2 k-mesh): 16 to 21 s each on 4 vCPUs (AMD EPYC), summing to 5.6 min.", "r²SCAN DFPT permittivity and Born charges with their ground state (12 atoms, 80 k-points, further k-points of its own for the field's response): 29 s on 16 vCPUs (AMD EPYC).", "phono3py and FourPhonon, phonon Boltzmann transport with three-phonon scattering and randomly sampled four-phonon processes, after a fit of force constants to given forces (12 atoms, 750 three-phonon q-points): 10 min on 16 vCPUs (AMD EPYC).", "Together these used 10 vCPU-hours."]}}